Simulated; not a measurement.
{"formula": "Mg2Co2Al", "space_group": "Immm", "property": "magnetic ground state among collinear orders", "method": {"name": "r²SCAN", "program": "dft", "known_error": "On metals of V to Ni other than oxides and halides in our tests, it told rightly whether a magnet has a net moment or is an antiferromagnet in 82 of 96, made strong magnets' net moments 14% too large on average, and gave moments to 13 of 22 that have no magnetic order. Its competing phases and elements may have used any of our builds. Put on one zero, their energies agreed within 0.13 meV per atom in nine of ten, but about one magnetic run in fifty ended in another state."}, "notes": ["The moments are spins alone, and a site's is that within a sphere whose radius is about 0.4 of its atom's shortest bond.", "r²SCAN puts the magnetic metals Cr, Fe and Co too low in energy beside many of their compounds, so one that has been made can seem unstable, most of all where that element is among its competing phases.", "Plain r²SCAN's moments in the antiferromagnetic metals that we tested were about right where the measured ones are large, but 1 to 2 μB too high where those are about 2 μB or less. Plain r²SCAN also gives moments, small or large, to many metals that have no magnetic order."], "caution": "Some of these results are doubtful; see the notes after them.", "structure": {"cell": {"a": 4.064, "b": 4.926, "c": 7.709}, "sites": [["Mg", "4i", 0, 0, 0.3055], ["Co", "4g", 0, 0.2601, 0], ["Al", "2b", 0, 0.5, 0.5]], "relaxed_in": "r²SCAN", "starting_structure": "a guess, made by putting other elements into a known structure and scaling its cell"}, "values": {"magnetic_order": "antiferromagnetic", "kind_of_order_is_decided_in_this_method": true, "net_moment_μB_per_formula_unit": 0.0, "site_moments_μB": {"Co": [1.33, -1.33], "Al": [0.06, -0.06]}, "list_of_orders": [{"order": "spins opposed in none of the Co–Co pairs at 2.29 Å, none at 2.60 Å, half at 3.93 Å and 3/4 at 4.45 Å", "energy_meV_per_magnetic_atom": -18.2}, {"order": "the ground state's order (spins opposed in none of the Co–Co pairs at 2.29 Å, none at 2.60 Å, none at 3.93 Å and all at 4.45 Å)", "energy_meV_per_magnetic_atom": -15.2}, {"order": "spins opposed in none of the Co–Co pairs at 2.29 Å, none at 2.60 Å, half at 3.93 Å and 1/4 at 4.45 Å", "energy_meV_per_magnetic_atom": -10.9}, {"order": "spins opposed in none of the Co–Co pairs at 2.29 Å, none at 2.60 Å, all at 3.93 Å and half at 4.45 Å", "energy_meV_per_magnetic_atom": -5.0}, {"order": "parallel spins (1.0 μB on Co)", "energy_meV_per_magnetic_atom": 0}, {"order": "spins opposed in all of the Co–Co pairs at 2.29 Å, none at 2.60 Å, none at 3.93 Å and half at 4.45 Å (0.9 μB on Co)", "energy_meV_per_magnetic_atom": 88}]}, "ground_state": {"method": "r²SCAN", "program": "dft", "energy_above_hull_meV_per_atom": 235}, "notes_on_the_results": {"notes": ["By their coarse meshes of k-points, the list's energies can be several meV off.", "The crystal's relaxation moved far from the starting structure.", "Spins are parallel out to 4.06 Å, and opposed in all of the Co–Co pairs at 4.36 Å and in none at 4.70 Å. The spins form alternating (001) layers, 3.9 Å apart.", "This is the lowest state found from 13 collinear starts. The list's distances and energies, per Co, are from rougher runs with fewer k-points, on the structure relaxed from parallel spins. With the two compared states relaxed and with the full k-points, this state lies 38 meV per Co below parallel spins. The order that is lowest in the list ends 8.9 meV per Co above this one. The list leaves out further states, from +26 up.", "This order ends lower than in the list, after a relaxation that strains the crystal by up to 3.5% and shifts atoms by up to 0.05 Å."]}}